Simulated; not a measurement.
{"formula": "W3Mo", "space_group": "Fm-3m", "property": "vacancy", "of": {"defect": "W vacancy", "site": ["W", "8c", 0.25, 0.25, 0.25], "charge": 0}, "method": {"name": "r²SCAN supercell, relaxed in a fixed cell", "program": "dft", "known_error": "In 25 pure metals the vacancy's energy was 0.3 eV from the measured one on average and up to 1.1 eV off; no alloy or metallic compound was checked, and of magnetic compounds only two oxides, whose O vacancies were 0.3 and 0.9 eV too high."}, "notes": ["It is in a supercell of 64 atoms that repeats every 11.0 Å.", "In the compound the chemical potential of W is at most its element's, and wherever it is lower, the vacancy costs less by as much.", "An element's sites are numbered in the order in which the structure lists them.", "The values leave out spin–orbit coupling."], "values": {"formation_energy_with_its_atom_put_in_its_element_eV": 3.41, "the_same_with_no_atom_moved_eV": 3.5, "element_as": "bcc W (space group Im-3m)", "change_of_net_moment_muB": 0.0}, "structure": {"cell": {"a": 6.329}, "sites": [["W", "4a", 0, 0, 0], ["W", "8c", 0.25, 0.25, 0.25], ["Mo", "4b", 0.5, 0.5, 0.5]], "relaxed_in": "r²SCAN", "starting_structure": "a calculated one from the Open Quantum Materials Database"}, "ground_state": {"method": "r²SCAN", "program": "dft", "energy_above_hull_meV_per_atom": 2, "magnetic_order": "none"}, "notes_on_the_results": {"notes": ["Of the sites that DFT relaxed, the cheapest is W2.", "Relaxing moves the nearest atoms: 10 W by 0.02 Å inwards on average; 4 Mo by 0.03 Å inwards on average.", "The final run's finer k-points lowered the vacancy's energy by 0.09 eV, which is included. A learned potential (PET-OMat) gave DFT its first guesses, and found no other low minimum by pushing the atoms around this vacancy. Also relaxed: W1, 0.19 eV higher (its largest move is Mo's 0.03 Å). That comparison is only on the relaxation's coarser k-points."]}, "run_times": {"this_property": ["The learned potential PET-OMat, relaxations of a supercell with a vacancy (63 atoms, 2 defect positions): 30 s on 16 vCPUs (Intel Xeon).", "r²SCAN relaxation in a fixed cell, 3 runs (3×3×3 k-mesh): from 41 s (64 atoms, 4 steps) to 54 s (63 atoms, 4 steps) on 16 vCPUs (AMD EPYC), summing to 2.3 min.", "r²SCAN single point, 7 runs (63 atoms): from 18 s (3×3×3 k-mesh) to 1.9 min (6×6×6 k-mesh) on 16 vCPUs, summing to 5.7 min.", "r²SCAN single point, 2 runs (4 atoms): 3 s (432 k-points) and 9 s (3,456 k-points) on 4 vCPUs (Intel Xeon).", "Together these used 2.3 vCPU-hours.", "Its runs, timed or not, include those on the perfect crystal, but not any shared ones behind its element's energy."]}}